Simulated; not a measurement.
{"formula": "NaAg2PuBr6", "space_group": "R-3", "property": "effective masses", "method": {"name": "r²SCAN+rVV10 without spin–orbit coupling or phonons, as the bare bands' conductivity masses, averaged over each edge's carriers at 300 K", "program": "The DFT code and BoltzTraP2 26.3.1"}, "notes": ["A carrier's mass is the harmonic mean over directions.", "The distance to the next band is the least at one k-point, among the states within 0.1 eV of the edge.", "The masses are averaged over magnetic domains.", "A density-of-states mass is that of one band with both spins which would hold as many carriers.", "The moments are held in their order, which a real crystal may have lost at 300 K. Another order, even of nearly the same energy, can halve or double a heavy mass.", "Values are capped at 50 mₑ. A heavier mass is only rough, and the interpolation's noise can make it far too light.", "In reality an actinide's 5f bands are much changed by spin–orbit coupling and by correlation, which are left out, so the figures for any edge that is made of them are only a rough guide.", "Coordinates of k are in the reciprocal axes of the conventional cell.", "The remaining notes are on the crystal's structure and ground state.", "A partly filled 5f shell has several states in r²SCAN, and a calculation can end in one that is up to 0.1 eV per atom above the lowest, with another gap and another ranking of the magnetic orders.", "r²SCAN puts the filled 5f levels of plutonium too high and the empty ones too low, so the real gap may be much wider than r²SCAN's, as it was by 1.5 to 2 eV in our tests of three dioxides.", "With spin–orbit coupling a gap in r²SCAN+rVV10 is usually too narrow, so it needn't be nearer the real one than the gap without.", "r²SCAN+rVV10 can choose the wrong magnetic order, or give one to a crystal that really has none."], "caution": "Some of these results are doubtful; see the notes after them.", "values": {"electron_mass_mₑ": "over 50", "electron_masses_by_direction_mₑ": {"in the ab plane": "over 50", "along c": 38}, "electron_density_of_states_mass_mₑ": 16, "effective_density_of_conduction_states_at_300_K_per_cm3": 1.6e+21, "conduction_bottom_at": "zone-boundary point k = (0, 0, 1.5)", "distance_to_the_next_conduction_band_of_its_spin_eV": 0.0, "distance_to_the_conduction_bottom_of_the_other_spin_eV": 1.53, "hole_mass_mₑ": "over 50", "hole_masses_by_direction_mₑ": {"in the ab plane": "over 50", "along c": "over 50"}, "hole_density_of_states_mass_mₑ": 24, "effective_density_of_valence_states_at_300_K_per_cm3": 2.9e+21, "valence_top_at": "zone-boundary point k = (0.5, 0, 0.5)", "distance_to_the_next_valence_band_of_its_spin_eV": 0.17, "distance_to_the_valence_top_of_the_other_spin_eV": 0.77}, "structure": {"cell": {"a": 7.023, "c": 20.478}, "sites": [["Na", "3a", 0, 0, 0], ["Ag", "6c", 0, 0, 0.1704], ["Pu", "3b", 0, 0, 0.5], ["Br", "18f", 0.0002, 0.3332, 0.5822]], "relaxed_in": "r²SCAN+rVV10", "starting_structure": "a calculated one from the Alexandria database"}, "ground_state": {"method": "r²SCAN+rVV10", "program": "dft", "energy_above_hull_meV_per_atom": 28, "magnetic_order": "ferromagnetic", "kind_of_order_is_decided_in_this_method": false}, "notes_on_the_results": {"notes": ["The conduction band comes within 0.02 eV of its bottom at a point near k = (0.17, −0.12, 1.23) too.", "Electrons, whose edge lies at the zone-boundary point k = (0, 0, 1.5): 70 mₑ in the ab plane and 37.5 along c, with a harmonic mean of 54. Their band comes within 0.02 eV of that edge at a point near k = (0.17, −0.12, 1.23), where the gap counts as direct. Their density-of-states mass, that of one band with both spins which would hold as many carriers as all their valleys do, is 16.2 mₑ. At the edge's own wavevector, the next band of its spin lies 0.06 eV higher. Among the states within 0.1 eV of the edge, that vertical distance falls to zero. The other spin's edge lies about 1.53 eV higher.", "The valence band comes within 0.02 eV of its top at a point near k = (0.17, −0.12, 1.23) too.", "Holes, whose edge lies at the zone-boundary point k = (0.5, 0, 0.5): 4600 mₑ in the ab plane and 9500 along c, with a harmonic mean of 5600. Their band comes within 0.02 eV of that edge at a point near k = (0.17, −0.12, 1.23), where the gap counts as direct. Their density-of-states mass, that of one band with both spins which would hold as many carriers as all their valleys do, is 23.7 mₑ. At the edge's own wavevector, the next band of its spin lies 0.22 eV lower. Among the states within 0.1 eV of the edge, that vertical distance falls to about 0.17 eV. The other spin's edge lies about 0.77 eV lower.", "HSE06 puts a band edge in another valley, so the masses may differ from these.", "The gap of these bands, 1.10 eV, is well under HSE06's, 3.27, so their edges may be other states than the real ones, or have other shapes.", "The remaining notes are on the crystal's structure and ground state.", "The crystal's relaxation moved far from the starting structure.", "The crystal's relaxation began in space group R3 with 10 atoms in the primitive cell, and ended within 0.03 Å of the higher symmetry of space group R-3.", "The ground state's moments on plutonium are the spins alone, without the orbital moments that spin–orbit coupling brings. The real moments on plutonium, and their order, may be quite different, or they may vanish.", "The magnetic order is undecided, since the lowest states are too close to rank with confidence.", "A distortion to a lower symmetry strains the crystal by up to 0.4%, which is averaged out in the structure that is given."], "on_the_method": {"known_error": "We have no test on magnets or on bands as narrow as its electrons' and holes', whose masses depend strongly on the functional, and whose real carriers often hop as small polarons."}}, "run_times": {"this_property": ["r²SCAN+rVV10 single point with band energies, 5 runs (10 atoms, 168 k-points, spin-polarised): from 3.1 min (bands at 40 k-points) to 4.4 min (bands at 320 k-points) on 16 vCPUs (Intel Xeon), summing to 18 min.", "BoltzTraP2, band interpolation and Boltzmann transport (10 atoms, 6 bands, 106 irreducible k-points): 4 s on 4 vCPUs (AMD EPYC).", "Together these used 4.7 vCPU-hours."]}}